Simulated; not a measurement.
{"formula": "LaIr4Ga", "space_group": "P6/mmm", "property": "optical response and colour of a metal", "method": {"name": "r²SCAN", "program": "dft", "known_error": "In our tests on 21 metals, its reflectance near 633 nm missed the measured one by 4 percentage points in the median, but by 19 to 28 in copper, TiN and AuAl₂, and in an earlier test by 38 in VN."}, "notes": ["The spectrum is that of independent particles, without local fields or spin–orbit coupling. The free electrons' damping isn't calculated, but taken as 0.1 eV. The transitions between bands are smeared by 0.1 eV, and their lifetimes, which would smooth peaks and dips, are left out.", "A reflectance is a flat surface's at normal incidence, and the colour is that of its mirror reflection in daylight. They and ε are means over polarisations. The film is free-standing and has that mean ε, and the sunlight is AM1.5G. The sphere is far smaller than the wavelength, and a value for a range is a mean over photon energy. The dip is the lowest clear local minimum from 390 to 750 nm, and its place is only rough.", "r²SCAN misplaces the f levels of La, so the transitions from or to them are unreliable.", "The lowest plasmon is taken as the first energy at which ε₁ rises through zero with an ε₂ under 2, or under 5 if that zero is sharp. The strongest peak of energy loss can lie far higher. Over 8 eV ε₁ often grazes zero, so the plasmon can be many eV wide, and another zero could have counted. Its energy hasn't been tested against measurement."], "values": {"unscreened_plasma_energy_of_free_electrons_eV": 3.47, "least_unscreened_plasma_energy_over_polarisations_eV": 3.09, "polarisation_of_plasmon_and_onset": "along c", "lowest_plasmon_eV": 13.4, "interband_onset_eV": null, "reflectance_percent": {"450 nm": 59, "550 nm": 52, "633 nm": 60, "650 nm": 60}, "permittivity_at_633_nm": {"ε1": -4.1, "ε2": 26}, "dip_in_reflectance": {"wavelength_nm": 520, "reflectance_percent": 50}, "interband_ε2": {"0.5 eV": 88, "0.75 eV": 70, "1 eV": 41, "1.25 eV": 40, "1.5 eV": 34, "2 eV": 24, "3 eV": 18, "5 eV": 7.9}, "plasmonic_quality_−ε1/ε2_at_633_nm": 0.16, "colour_CIELAB": {"L*": 79, "a*": 7, "b*": -4, "C*": 8}, "sunlight_absorbed_by_an_opaque_piece_percent": 38, "daylight_through_a_10_nm_film_percent": 21, "width_of_hyperbolic_range_eV": 0.0, "absorption_of_a_small_sphere_in_water_um2_per_um3": {"400 to 700 nm": 12, "700 to 1350 nm": 4.2}, "mean_interband_ε2_from_800_to_2500_nm": 53}, "structure": {"cell": {"a": 5.472, "c": 8.195}, "sites": [["La", "1a", 0, 0, 0], ["La", "1b", 0, 0, 0.5], ["Ir", "2c", "1/3", "2/3", 0], ["Ir", "6i", 0.5, 0, 0.254], ["Ga", "2d", "1/3", "2/3", 0.5]], "relaxed_in": "r²SCAN", "starting_structure": "a guess, made by putting other elements into another crystal's structure, and relaxing or resizing it with learned potentials"}, "ground_state": {"method": "r²SCAN", "program": "dft", "energy_above_hull_meV_per_atom": 4, "magnetic_order": "none"}, "notes_on_the_results": {"notes": ["The free electrons' plasma energy is 3.47 eV (3.1 across c and 4.1 along c). The plasmon is given for light polarised along c, where the crystal conducts best. That polarisation's ε₁ first rises through zero at 0.47 eV, but with an ε₂ of 70 that is too damped to count as a plasmon. The lowest zero that is sharp, or has little loss, is the plasmon at 13.40 eV.", "Up to 8 eV, the mean ε₂ of the transitions between bands has a local peak of 28 at 2.6 eV. For light polarised along c, the ε₂ of the transitions between bands is already over 1 at 0.3 eV, the lowest energy that is looked at, so no onset is given. A clear window, in which it stays under 1 just above the plasmon, is looked for only where the plasmon lies under 5 eV.", "At 633 nm, by axis, ε is −2.2 + 20i across c and −7.9 + 37i along c. Depending on the polarisation, it reflects 56% across c and 67% along c, a contrast of 11 points.", "Between 0.5 and 5 eV, a small sphere of it in water absorbs with its most prominent peak at 2.27 eV, where its cross-section for each volume is 12 μm² per μm³ and ε is 3.0 + 17i for the polarisation that absorbs most. By 5 eV that cross-section has risen further, to 63. The sphere's plasmon needs ε₁ near −3.5 and a small ε₂.", "From 0.48 eV to 0.70 eV, ε₁ is negative for one polarisation and positive for another, and that is the widest of several such stretches. But to count as hyperbolic it has to be larger in size than ε₂ in both, and no such range is 0.05 eV wide. Within that stretch it comes nearest at 0.60 eV, where ε is −19 + 96i across c and 21 + 97i along c.", "The remaining notes are on the crystal's structure and ground state.", "Spin–orbit coupling takes the ground state's density of states at the Fermi level from 0.60 to 0.72 per eV per atom."]}, "run_times": {"this_property": ["r²SCAN single point with independent-particle optics (12 atoms, 384 k-points, 221 bands, k·p interpolation between the k-points): 2.8 min on 4 vCPUs (AMD EPYC)."]}}